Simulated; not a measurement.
{"material": "KTaO₃/AgNbO₃ on KTa₀.₇₅Nb₀.₂₅O₃(001)", "family": "junctions of perovskite oxides", "design": {"substrate": "KTa0.75Nb0.25O3", "face": "001", "first": "KTaO3", "second": "AgNbO3"}, "junction": "KTaO₃/AgNbO₃ on KTa₀.₇₅Nb₀.₂₅O₃(001)", "structure": "perovskite", "substrate": "KTa₀.₇₅Nb₀.₂₅O₃", "face": "(001)", "method": {"program": "dft", "version": "0.2.0 for most permittivities and relaxations of superlattices", "settings": "PAW at 520 eV. Each layer is relaxed in r²SCAN as a strained bulk crystal. Its band edges are those of a dielectric-dependent hybrid, which is PBE0 with its share of exact exchange set once to the inverse of the layer's electronic permittivity in r²SCAN. r²SCAN adds the shifts from a finer k-mesh and from spin–orbit coupling. The potentials at the atoms of an r²SCAN superlattice line up the two layers, whose middles are held while the interfaces relax, and the barriers are the mean of its two interfaces'."}, "check_against_measurements": {"summary": "The barrier for holes was compared with five measured junctions (Schafranek et al., 2011; Treske et al., 2015; Baniecki et al., 2017; Kim et al., 2019; Hoffmann et al., 2026), which are too few for a verdict. Two of the five are photoemission values that their authors think 0.3 and 0.4 eV too small, and two more junctions were left out since laboratories disagree. Its mean error was 0.58 eV in a value, more than the measured values' mean size of 0.34 eV, and 0.43 eV in a change between two junctions, which beats predicting no change (0.73 eV) only through one of the five. Two barriers calculated as 1.1 eV were measured as 0.16 and 0.30 eV, and one calculated as −0.54 eV as 0.15 eV. HSE06, which hadn't been chosen beforehand, did better on the same five, with 0.37 eV in a value and 0.16 eV in a change. The barrier for electrons did worse than predicting no change, with a mean error of 1.2 eV on six junctions, whose values were derived from valence offsets and gaps, or from tunnelling fits that their authors call underestimates (Kim et al., 2017 and 2019; Cho et al., 2021). Alloys and the gaps are unchecked.", "properties": {"barrier for holes": {"bar": "missed, with too few cases, an error in a change of 0.43 eV, against a bar of 0.35 and 0.73 for predicting no change, and an error in a value of 0.58 eV, against a bar of 0.17", "least_change_taken_as_resolved": "0.75 eV"}}, "failed": {"barrier for electrons": "an error in a change of 0.83 eV, against a bar of 0.13 and 0.27 for predicting no change"}}, "warnings": "An alloy is one small ordered cell, the interfaces are undoped, and the atoms don't vibrate. Whether a layer could be grown, or would relax its strain, separate or take another structure, is untested. Each bulk layer keeps a centre of inversion, so a ferroelectric is calculated unpolarised. The superlattice's free planes can polarise. In five junctions with a titanate, barring their moves in the plane changed the r²SCAN line-up by up to 0.05 eV. Relaxed in the DFT code's r²SCAN, eleven alloys' lattice constants lay from 0.1% below to 0.8% above the interpolated ones, so an alloy's strains can be out by that much. Two B cations in equal amounts are in rock-salt order, whose gap may be far from a random alloy's. The layers share an AO plane at one interface and a BO₂ plane at the other, and the barriers are the mean of the two. Those planes leave no charge even where the cations' valences differ, so any electron gas is left out.", "definitions": "The barrier for electrons is the second layer's conduction edge less the first's, and that for holes is the first's valence edge less the second's. Of the four methods, the last is the result, and the only one that the check against measurements speaks of. The substrate only sets the lattice in the plane. Strain is positive under tension, against a lattice that in an alloy is interpolated linearly between calculated ones.", "barriers_from_the_first_layer_into_the_second_eV": {"r²SCAN": {"electrons": -0.63, "holes": -0.468}, "HSE06": {"electrons": -0.684, "holes": -0.394}, "dielectric-dependent hybrid": {"electrons": -0.825, "holes": -0.765}, "that hybrid with spin–orbit coupling": {"electrons": -0.678, "holes": -0.853}}, "calculated_alignment": "straddling (type I)", "layers": [{"material": "KTaO₃", "is_an_ordered_model_of_an_alloy": false, "strains_along_the_cell_vectors_in_the_plane_percent": [0.04, 0.04], "principal_strains_in_the_plane_percent": [0.04, 0.04], "strain_along_the_growth_percent": -0.01, "mean_bonds_A": {"Ta–O": 1.995}, "mean_B_O_B_angles_degrees": {"in the plane": 180.0, "across the plane": 180.0}, "electronic_permittivity_r2scan": 4.91, "share_of_exact_exchange": 0.204, "orbitals_of_the_edges_r2scan": {"valence": {"O 2p": 1.0}, "conduction": {"Ta 5d": 1.0}}, "gap_eV": {"r²SCAN": 2.624, "HSE06": 3.577, "dielectric-dependent hybrid": 3.919, "that hybrid with spin–orbit coupling": 3.772}, "structure_before_relaxing_A": {"symbols": ["O", "O", "O", "O", "O", "O", "O", "O", "O", "O", "O", "O", "Ta", "Ta", "Ta", "Ta", "K", "K", "K", "K"], "cell": [[5.645, 0.0, 0.0], [0.0, 5.645, 0.0], [0.0, 0.0, 7.978304]], "positions": [[1.270125, 1.552375, -0.199468], [4.092625, 1.270125, 0.199468], [1.552375, 4.374875, -0.199468], [4.374875, 4.092625, 0.199468], [0.282236, 0.0, 1.994576], [2.540264, 2.8225, 1.994576], [1.270125, 1.552375, 4.18862], [4.092625, 1.270125, 3.789684], [1.552375, 4.374875, 4.18862], [4.374875, 4.092625, 3.789684], [-0.282236, 0.0, 5.983728], [3.104736, 2.8225, 5.983728], [0.0, 0.0, 0.0], [2.8225, 2.8225, 0.0], [0.0, 0.0, 3.989152], [2.8225, 2.8225, 3.989152], [2.8225, 0.0, 1.994576], [0.0, 2.8225, 1.994576], [2.8225, 0.0, 5.983728], [0.0, 2.8225, 5.983728]]}, "structure_after_relaxing_A": {"symbols": ["O", "O", "O", "O", "O", "O", "O", "O", "O", "O", "O", "O", "Ta", "Ta", "Ta", "Ta", "K", "K", "K", "K"], "cell": [[5.645, 0.0, 0.0], [0.0, 5.645, 0.0], [0.0, 0.0, 7.979301]], "positions": [[1.411247, 1.411259, 7.979275], [4.233747, 1.411241, 2.6e-05], [1.411253, 4.233759, 7.979275], [4.233753, 4.233741, 2.6e-05], [4.2e-05, 1e-06, 1.994825], [2.822458, 2.822501, 1.994825], [1.411247, 1.411259, 3.989677], [4.233747, 1.411241, 3.989625], [1.411253, 4.233759, 3.989677], [4.233753, 4.233741, 3.989625], [5.644958, -1e-06, 5.984476], [2.822542, 2.822499, 5.984476], [-0.0, -0.0, 0.0], [2.8225, 2.8225, 0.0], [-0.0, -0.0, 3.989651], [2.8225, 2.8225, 3.989651], [2.822514, 1e-06, 1.994825], [-1.4e-05, 2.822501, 1.994825], [2.822486, -1e-06, 5.984476], [1.4e-05, 2.822499, 5.984476]]}}, {"material": "AgNbO₃", "is_an_ordered_model_of_an_alloy": false, "strains_along_the_cell_vectors_in_the_plane_percent": [1.62, 1.62], "principal_strains_in_the_plane_percent": [1.62, 1.62], "strain_along_the_growth_percent": -1.04, "mean_bonds_A": {"Nb–O": 2.003}, "mean_B_O_B_angles_degrees": {"in the plane": 164.7, "across the plane": 157.3}, "electronic_permittivity_r2scan": 7.07, "share_of_exact_exchange": 0.141, "orbitals_of_the_edges_r2scan": {"valence": {"O 2p": 0.601, "Ag 4d": 0.399}, "conduction": {"Nb 4d": 0.999}}, "gap_eV": {"r²SCAN": 1.526, "HSE06": 2.498, "dielectric-dependent hybrid": 2.329, "that hybrid with spin–orbit coupling": 2.241}, "structure_before_relaxing_A": {"symbols": ["O", "O", "O", "O", "O", "O", "O", "O", "O", "O", "O", "O", "Nb", "Nb", "Nb", "Nb", "Ag", "Ag", "Ag", "Ag"], "cell": [[5.645, 0.0, 0.0], [0.0, 5.645, 0.0], [0.0, 0.0, 7.780608]], "positions": [[1.270125, 1.552375, -0.194514], [4.092625, 1.270125, 0.194514], [1.552375, 4.374875, -0.194514], [4.374875, 4.092625, 0.194514], [0.282252, 0.0, 1.945152], [2.540248, 2.8225, 1.945152], [1.270125, 1.552375, 4.084818], [4.092625, 1.270125, 3.69579], [1.552375, 4.374875, 4.084818], [4.374875, 4.092625, 3.69579], [-0.282252, 0.0, 5.835456], [3.104752, 2.8225, 5.835456], [0.0, 0.0, 0.0], [2.8225, 2.8225, 0.0], [0.0, 0.0, 3.890304], [2.8225, 2.8225, 3.890304], [2.8225, 0.0, 1.945152], [0.0, 2.8225, 1.945152], [2.8225, 0.0, 5.835456], [0.0, 2.8225, 5.835456]]}, "structure_after_relaxing_A": {"symbols": ["O", "O", "O", "O", "O", "O", "O", "O", "O", "O", "O", "O", "Nb", "Nb", "Nb", "Nb", "Ag", "Ag", "Ag", "Ag"], "cell": [[5.645, 0.0, 0.0], [0.0, 5.645, 0.0], [0.0, 0.0, 7.774411]], "positions": [[1.410762, 1.411913, 7.506688], [4.233262, 1.410587, 0.267723], [1.411738, 4.234413, 7.506688], [4.234238, 4.233087, 0.267723], [0.39026, 7.4e-05, 1.943603], [2.43224, 2.822574, 1.943603], [1.410762, 1.411913, 4.154929], [4.233262, 1.410587, 3.619483], [1.411738, 4.234413, 4.154929], [4.234238, 4.233087, 3.619483], [5.25474, -7.4e-05, 5.830808], [3.21276, 2.822426, 5.830808], [0.0, 0.0, 0.0], [2.8225, 2.8225, 0.0], [0.0, 0.0, 3.887206], [2.8225, 2.8225, 3.887206], [2.843694, -0.001217, 1.943603], [-0.021194, 2.821283, 1.943603], [2.801306, 0.001217, 5.830808], [0.021194, 2.823717, 5.830808]]}}], "superlattice": {"thicknesses_A": {"AgNbO₃": 21.4, "KTaO₃": 25.9}, "atoms_held": [1, 3, 6, 8, 11, 14, 17, 20, 23, 26, 29, 31, 34, 36, 39, 42, 45, 48, 51, 53, 56, 59, 63, 66, 70, 73, 76, 79, 82, 85, 89, 92, 95, 98, 102, 105, 108, 111, 115, 118], "structure_before_relaxing_A": {"symbols": ["O", "O", "O", "O", "O", "O", "O", "O", "O", "O", "O", "O", "O", "O", "O", "O", "O", "O", "O", "O", "O", "O", "O", "O", "O", "O", "O", "O", "O", "O", "O", "O", "O", "Nb", "Nb", "Nb", "Nb", "Nb", "Nb", "Nb", "Nb", "Nb", "Nb", "Nb", "Ag", "Ag", "Ag", "Ag", "Ag", "Ag", "Ag", "Ag", "Ag", "Ag", "Ag", "O", "O", "O", "O", "O", "O", "O", "O", "O", "O", "O", "O", "O", "O", "O", "O", "O", "O", "O", "O", "O", "O", "O", "O", "O", "O", "O", "O", "O", "O", "O", "O", "O", "O", "O", "O", "O", "O", "O", "Ta", "Ta", "Ta", "Ta", "Ta", "Ta", "Ta", "Ta", "Ta", "Ta", "Ta", "Ta", "Ta", "K", "K", "K", "K", "K", "K", "K", "K", "K", "K", "K", "K", "K"], "cell": [[5.645, 0.0, 0.0], [0.0, 5.645, 0.0], [0.0, 0.0, 47.312358]], "positions": [[1.410762, 1.411913, 47.044635], [1.410762, 1.411913, 7.506688], [1.410762, 1.411913, 15.281099], [4.233262, 1.410587, 8.042134], [4.233262, 1.410587, 15.816545], [1.411738, 4.234413, 47.044635], [1.411738, 4.234413, 7.506688], [1.411738, 4.234413, 15.281099], [4.234238, 4.233087, 8.042134], [4.234238, 4.233087, 15.816545], [0.39026, 7.4e-05, 1.943603], [0.39026, 7.4e-05, 9.718014], [0.39026, 7.4e-05, 17.492425], [2.43224, 2.822574, 1.943603], [2.43224, 2.822574, 9.718014], [2.43224, 2.822574, 17.492425], [1.410762, 1.411913, 4.154929], [1.410762, 1.411913, 11.92934], [1.410762, 1.411913, 19.703751], [4.233262, 1.410587, 3.619483], [4.233262, 1.410587, 11.393894], [4.233262, 1.410587, 19.168305], [1.411738, 4.234413, 4.154929], [1.411738, 4.234413, 11.92934], [1.411738, 4.234413, 19.703751], [4.234238, 4.233087, 3.619483], [4.234238, 4.233087, 11.393894], [4.234238, 4.233087, 19.168305], [5.25474, 5.644926, 5.830808], [5.25474, 5.644926, 13.605219], [3.21276, 2.822426, 5.830808], [3.21276, 2.822426, 13.605219], [3.21276, 2.822426, 21.37963], [-0.0, -0.0, -0.0], [-0.0, -0.0, 7.774411], [-0.0, -0.0, 15.548822], [2.8225, 2.8225, 7.774411], [2.8225, 2.8225, 15.548822], [-0.0, -0.0, 3.887206], [-0.0, -0.0, 11.661617], [-0.0, -0.0, 19.436028], [2.8225, 2.8225, 3.887206], [2.8225, 2.8225, 11.661617], [2.8225, 2.8225, 19.436028], [2.843694, 5.643783, 1.943603], [2.843694, 5.643783, 9.718014], [2.843694, 5.643783, 17.492425], [5.623806, 2.821283, 1.943603], [5.623806, 2.821283, 9.718014], [5.623806, 2.821283, 17.492425], [2.801306, 0.001217, 5.830808], [2.801306, 0.001217, 13.605219], [0.021194, 2.823717, 5.830808], [0.021194, 2.823717, 13.605219], [0.021194, 2.823717, 21.37963], [1.411247, 1.411259, 23.374429], [1.411247, 1.411259, 31.35373], [1.411247, 1.411259, 39.333031], [4.233747, 1.411241, 23.374481], [4.233747, 1.411241, 31.353782], [4.233747, 1.411241, 39.333083], [4.233747, 1.411241, 2.6e-05], [1.411253, 4.233759, 23.374429], [1.411253, 4.233759, 31.35373], [1.411253, 4.233759, 39.333031], [4.233753, 4.233741, 23.374481], [4.233753, 4.233741, 31.353782], [4.233753, 4.233741, 39.333083], [4.233753, 4.233741, 2.6e-05], [4.2e-05, 1e-06, 25.36928], [4.2e-05, 1e-06, 33.348581], [4.2e-05, 1e-06, 41.327882], [2.822458, 2.822501, 25.36928], [2.822458, 2.822501, 33.348581], [2.822458, 2.822501, 41.327882], [1.411247, 1.411259, 27.364132], [1.411247, 1.411259, 35.343433], [1.411247, 1.411259, 43.322734], [4.233747, 1.411241, 27.36408], [4.233747, 1.411241, 35.343381], [4.233747, 1.411241, 43.322682], [1.411253, 4.233759, 27.364132], [1.411253, 4.233759, 35.343433], [1.411253, 4.233759, 43.322734], [4.233753, 4.233741, 27.36408], [4.233753, 4.233741, 35.343381], [4.233753, 4.233741, 43.322682], [5.644958, 5.644999, 21.37963], [5.644958, 5.644999, 29.358931], [5.644958, 5.644999, 37.338232], [5.644958, 5.644999, 45.317533], [2.822542, 2.822499, 29.358931], [2.822542, 2.822499, 37.338232], [2.822542, 2.822499, 45.317533], [-0.0, -0.0, 23.374455], [-0.0, -0.0, 31.353756], [-0.0, -0.0, 39.333057], [2.8225, 2.8225, 23.374455], [2.8225, 2.8225, 31.353756], [2.8225, 2.8225, 39.333057], [2.8225, 2.8225, -0.0], [-0.0, -0.0, 27.364106], [-0.0, -0.0, 35.343407], [-0.0, -0.0, 43.322708], [2.8225, 2.8225, 27.364106], [2.8225, 2.8225, 35.343407], [2.8225, 2.8225, 43.322708], [2.822514, 1e-06, 25.36928], [2.822514, 1e-06, 33.348581], [2.822514, 1e-06, 41.327882], [5.644986, 2.822501, 25.36928], [5.644986, 2.822501, 33.348581], [5.644986, 2.822501, 41.327882], [2.822486, 5.644999, 21.37963], [2.822486, 5.644999, 29.358931], [2.822486, 5.644999, 37.338232], [2.822486, 5.644999, 45.317533], [1.4e-05, 2.822499, 29.358931], [1.4e-05, 2.822499, 37.338232], [1.4e-05, 2.822499, 45.317533]]}, "structure_after_relaxing_A": {"symbols": ["O", "O", "O", "O", "O", "O", "O", "O", "O", "O", "O", "O", "O", "O", "O", "O", "O", "O", "O", "O", "O", "O", "O", "O", "O", "O", "O", "O", "O", "O", "O", "O", "O", "Nb", "Nb", "Nb", "Nb", "Nb", "Nb", "Nb", "Nb", "Nb", "Nb", "Nb", "Ag", "Ag", "Ag", "Ag", "Ag", "Ag", "Ag", "Ag", "Ag", "Ag", "Ag", "O", "O", "O", "O", "O", "O", "O", "O", "O", "O", "O", "O", "O", "O", "O", "O", "O", "O", "O", "O", "O", "O", "O", "O", "O", "O", "O", "O", "O", "O", "O", "O", "O", "O", "O", "O", "O", "O", "O", "Ta", "Ta", "Ta", "Ta", "Ta", "Ta", "Ta", "Ta", "Ta", "Ta", "Ta", "Ta", "Ta", "K", "K", "K", "K", "K", "K", "K", "K", "K", "K", "K", "K", "K"], "cell": [[5.645, 0.0, 0.0], [0.0, 5.645, 0.0], [0.0, 0.0, 47.312358]], "positions": [[1.400636, 1.368763, 47.210228], [1.410762, 1.411913, 7.506688], [1.225291, 1.603242, 15.301828], [4.233262, 1.410587, 8.042134], [4.000693, 1.187829, 15.759369], [1.396074, 4.182353, 47.210308], [1.411738, 4.234413, 7.506688], [1.592573, 4.423617, 15.328038], [4.234238, 4.233087, 8.042134], [4.467427, 4.019065, 15.791076], [0.210482, -0.089689, 1.964937], [0.39026, 7.4e-05, 9.718014], [0.260096, 0.142554, 17.478722], [2.579455, 2.741041, 1.956163], [2.43224, 2.822574, 9.718014], [2.578008, 2.874654, 17.473368], [1.611466, 1.221555, 4.108381], [1.410762, 1.411913, 11.92934], [1.204877, 1.647576, 19.630279], [4.492101, 1.680158, 3.675643], [4.233262, 1.410587, 11.393894], [4.039533, 1.268489, 19.306861], [1.204117, 4.046768, 4.115934], [1.411738, 4.234413, 11.92934], [1.554595, 4.441939, 19.488948], [3.965329, 4.498971, 3.682363], [4.234238, 4.233087, 11.393894], [4.381865, 4.117484, 19.30851], [5.278114, 5.653874, 5.831516], [5.25474, 5.644926, 13.605219], [3.180982, 2.828617, 5.829404], [3.21276, 2.822426, 13.605219], [2.973856, 2.878832, 21.406456], [0.115367, -0.007298, -0.006136], [0.0, 0.0, 7.774411], [0.014257, -0.212466, 15.540817], [2.8225, 2.8225, 7.774411], [2.793445, 2.6035, 15.535534], [0.026449, 0.248203, 3.898828], [0.0, 0.0, 11.661617], [-0.190021, 0.015366, 19.406799], [2.787016, 3.068746, 3.895562], [2.8225, 2.8225, 11.661617], [2.596677, 2.886858, 19.446868], [2.891188, 5.766723, 1.918063], [2.843694, 5.643783, 9.718014], [2.784573, 5.57724, 17.487421], [5.632634, 2.941542, 1.925878], [5.623806, 2.821283, 9.718014], [5.530785, 2.69763, 17.525193], [2.83504, 0.052003, 5.873597], [2.801306, 0.001217, 13.605219], [-0.019496, 2.87499, 5.874489], [0.021194, 2.823717, 13.605219], [-0.126555, 2.830125, 21.428691], [1.402214, 1.448225, 23.337703], [1.411247, 1.411259, 31.35373], [1.41327, 1.403046, 39.329298], [4.226726, 1.433068, 23.415486], [4.233747, 1.411241, 31.353782], [4.235535, 1.40338, 39.334996], [4.221052, 1.368036, 0.074154], [1.408485, 4.261686, 23.356551], [1.411253, 4.233759, 31.35373], [1.41336, 4.225604, 39.329401], [4.225449, 4.26781, 23.439673], [4.233753, 4.233741, 31.353782], [4.235497, 4.2252, 39.33491], [4.211186, 4.19455, 0.076192], [0.021961, 0.025631, 25.374704], [4.2e-05, 1e-06, 33.348581], [0.012201, -0.016153, 41.325194], [2.797693, 2.837182, 25.37209], [2.822458, 2.822501, 33.348581], [2.815299, 2.806302, 41.327939], [1.406843, 1.42628, 27.376667], [1.411247, 1.411259, 35.343433], [1.415952, 1.387282, 43.337187], [4.228775, 1.424959, 27.361158], [4.233747, 1.411241, 35.343381], [4.238198, 1.388912, 43.303982], [1.406806, 4.24667, 27.372817], [1.411253, 4.233759, 35.343433], [1.416785, 4.210817, 43.337741], [4.228529, 4.248386, 27.357811], [4.233753, 4.233741, 35.343381], [4.237575, 4.209054, 43.303478], [5.549693, 5.635281, 21.39557], [5.639611, 5.651686, 29.360056], [5.644958, 5.644999, 37.338232], [5.595885, 5.611481, 45.30832], [2.82409, 2.830934, 29.359759], [2.822542, 2.822499, 37.338232], [2.871748, 2.788568, 45.320086], [-0.082154, 0.026612, 23.377662], [0.0, 0.0, 31.353756], [0.004093, -0.00654, 39.333136], [2.750979, 2.857544, 23.382257], [2.8225, 2.8225, 31.353756], [2.825217, 2.815952, 39.332993], [2.895979, 2.816062, 0.004411], [-0.016294, 0.014757, 27.364978], [0.0, 0.0, 35.343407], [0.015959, -0.0196, 43.321726], [2.803366, 2.836745, 27.368971], [2.8225, 2.8225, 35.343407], [2.843308, 2.802832, 43.321898], [2.794165, 0.02334, 25.379796], [2.822514, 1e-06, 33.348581], [2.828781, -0.014539, 41.327091], [5.618907, 2.842762, 25.372303], [5.644986, 2.822501, 33.348581], [5.652476, 2.807988, 41.326992], [2.748815, 5.708144, 21.429706], [2.817538, 5.652036, 29.360856], [2.822486, 5.644999, 37.338232], [2.859555, 5.621049, 45.315116], [-0.006149, 2.829737, 29.360472], [1.4e-05, 2.822499, 37.338232], [0.019166, 2.799354, 45.310638]]}}, "run_times": ["r²SCAN relaxation of a strained layer in the DFT code, 4 runs (20 atoms): 24 to 99 s each on 16 vCPUs (AMD EPYC, Intel Xeon).", "r²SCAN bands and permittivity of a strained layer in the DFT code, 2 runs (20 atoms): 69 to 124 s each on 16 vCPUs (Intel Xeon).", "r²SCAN, HSE06, dielectric-dependent hybrid and spin–orbit levels of a strained layer in the DFT code, 2 runs (20 atoms): 64 to 203 s each on 16 vCPUs (AMD EPYC, Intel Xeon).", "r²SCAN relaxation of the superlattice (120 atoms): 778 s on 16 vCPUs (Intel Xeon)."]}